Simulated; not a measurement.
{"series": "Crystals of M(C14H15)(C5Me5) (C14H15 is Cc1c2c(c(C)[c-]3cccc13)CCC2; C5Me5 is Cc1c(C)c(C)[c-](C)c1C)", "what_changes": "the metal M, or the crystal's form", "about": "These values are gathered from the members' own records, and the series may have further members that aren't given here. A pair of members is compared in the methods that have both. The methods disagree on it if two put it in opposite orders, each by more than any stated margin, and it's otherwise too close to tell if one is within that margin. Signs are counted likewise. A percentage is null where the mean size is within the margin. Agreement between methods doesn't show that they're right.", "quantities": [{"quantity": "the static energy of sublimation, in kJ/mol", "methods_and_checks": ["Plane-wave PAW DFT in VASP 6.6.1, at 520 eV, without spin–orbit coupling. rev-vdW-DF2 relaxed the crystal, with its cell and in its starting symmetry unless a mode at Γ proved clearly unstable, and the free molecule. r²SCAN-D4, r²SCAN+rVV10 and, in all but the dearest crystals, PBE0-D4 are single points on those structures. The compound is taken to stay this crystal and to evaporate whole: melting, other crystal forms, the loss of a ligand and decomposition weren't calculated, so a value doesn't show that it can be sublimed. In a check against measurements, rev-vdW-DF2 met our marks for enthalpies and temperatures, but missed our mark for changes between like compounds. They're mostly halides, carbonyls, cyclopentadienyls and β-diketonates, with no amide or alkoxide. Some vibrations, single points and gases' shapes were redone after its first scores. On 69 measured crystals the enthalpy's mean error was 13% in rev-vdW-DF2, 13% in r²SCAN-D4, 19% in r²SCAN+rVV10 and 11% in PBE0-D4, with biases of +8%, +3%, +17% and +3%. Part of that is the measurements', as two of one compound differ by 13% on average, in the 39 that have several. In rev-vdW-DF2 the change between 92 like pairs was off by 14 kJ/mol (81% of its mean size), with the right sign in 40 of the 53 changes of 10 kJ/mol or more. On 29, the kelvins at which a measured pressure is reached were off by 8%, 12%, 8% and 12%, in that order of methods, and the pressures by a mean 1.0, 1.6, 1.0 and 1.7 powers of ten. For the 16 metal-organics, hypothetical packings included, log10 of the calculated pressure over the measured one averaged +1.2, +1.9, +0.1 and +2.4, and 9 M(acac)3's entropies of sublimation were 12 to 20% too high, which r²SCAN+rVV10's high enthalpies offset. Hypothetical packings were off by 24% in 25 enthalpies and 15% in 6 temperatures, in rev-vdW-DF2. The worst temperature, ZrBr4's, was off by -44%."], "members": [{"member": "Fe(C14H15)(C5Me5) in P-1, COD 2201336", "note": "Free Fe(C14H15)(C5Me5) has 1 mode under 15 cm⁻¹ in size. Unless it's only a group's turning, such a mode swings too far in the harmonic model, and each may overstate the pressure two to four times.", "rev-vdW-DF2": 137.4, "r²SCAN-D4": 121.0, "r²SCAN+rVV10": 142.2, "PBE0-D4": 116.0}, {"member": "Ru(C14H15)(C5Me5) in P-1, COD 2201337", "rev-vdW-DF2": 137.2, "r²SCAN-D4": 120.9, "r²SCAN+rVV10": 141.8, "PBE0-D4": 116.5}, {"member": "Os(C14H15)(C5Me5) in P-1, hypothetical, packed as its analogue in COD 2201337", "note": "Free Os(C14H15)(C5Me5) has 1 mode under 15 cm⁻¹ in size. Unless it's only a group's turning, such a mode swings too far in the harmonic model, and each may overstate the pressure two to four times.", "rev-vdW-DF2": 137.9, "r²SCAN-D4": 122.0, "r²SCAN+rVV10": 142.3, "PBE0-D4": 118.3}], "agreement": {"margin": 2.0, "all methods": {"on_each_member's_sign": {"agree": 3, "disagree": 0}, "on_each_pair's_order": {"agree": 0, "disagree": 0, "too_close_to_tell": 3}}, "r²SCAN-D4 against rev-vdW-DF2": {"on_each_member's_sign": {"agree": 3, "disagree": 0}, "on_each_pair's_order": {"agree": 0, "disagree": 0, "too_close_to_tell": 3}, "mean_difference": -16.2, "mean_absolute_difference_as_percent_of_the_mean_size": 11.8, "mean_absolute_difference_in_changes_between_members_as_percent_of_their_mean_size": null}, "r²SCAN+rVV10 against rev-vdW-DF2": {"on_each_member's_sign": {"agree": 3, "disagree": 0}, "on_each_pair's_order": {"agree": 0, "disagree": 0, "too_close_to_tell": 3}, "mean_difference": 4.6, "mean_absolute_difference_as_percent_of_the_mean_size": 3.3, "mean_absolute_difference_in_changes_between_members_as_percent_of_their_mean_size": null}, "PBE0-D4 against rev-vdW-DF2": {"on_each_member's_sign": {"agree": 3, "disagree": 0}, "on_each_pair's_order": {"agree": 0, "disagree": 0, "too_close_to_tell": 3}, "mean_difference": -20.6, "mean_absolute_difference_as_percent_of_the_mean_size": 15.0, "mean_absolute_difference_in_changes_between_members_as_percent_of_their_mean_size": null}}}, {"quantity": "the temperature at which the crystal's vapour pressure is 133 Pa, in K", "methods_and_checks": ["Plane-wave PAW DFT in VASP 6.6.1, at 520 eV, without spin–orbit coupling. rev-vdW-DF2 relaxed the crystal, with its cell and in its starting symmetry unless a mode at Γ proved clearly unstable, and the free molecule. r²SCAN-D4, r²SCAN+rVV10 and, in all but the dearest crystals, PBE0-D4 are single points on those structures. The compound is taken to stay this crystal and to evaporate whole: melting, other crystal forms, the loss of a ligand and decomposition weren't calculated, so a value doesn't show that it can be sublimed. Every method shares rev-vdW-DF2's harmonic vibrations. The crystal has no thermal expansion or disorder, which overstates the entropy of sublimation and the pressure. The gas is ideal, with one conformer and any mirror image. Above its melting point the real pressure is the liquid's, which is lower. In a check against measurements, rev-vdW-DF2 met our marks for enthalpies and temperatures, but missed our mark for changes between like compounds. They're mostly halides, carbonyls, cyclopentadienyls and β-diketonates, with no amide or alkoxide. Some vibrations, single points and gases' shapes were redone after its first scores. On 69 measured crystals the enthalpy's mean error was 13% in rev-vdW-DF2, 13% in r²SCAN-D4, 19% in r²SCAN+rVV10 and 11% in PBE0-D4, with biases of +8%, +3%, +17% and +3%. Part of that is the measurements', as two of one compound differ by 13% on average, in the 39 that have several. In rev-vdW-DF2 the change between 92 like pairs was off by 14 kJ/mol (81% of its mean size), with the right sign in 40 of the 53 changes of 10 kJ/mol or more. On 29, the kelvins at which a measured pressure is reached were off by 8%, 12%, 8% and 12%, in that order of methods, and the pressures by a mean 1.0, 1.6, 1.0 and 1.7 powers of ten. For the 16 metal-organics, hypothetical packings included, log10 of the calculated pressure over the measured one averaged +1.2, +1.9, +0.1 and +2.4, and 9 M(acac)3's entropies of sublimation were 12 to 20% too high, which r²SCAN+rVV10's high enthalpies offset. Hypothetical packings were off by 24% in 25 enthalpies and 15% in 6 temperatures, in rev-vdW-DF2. The worst temperature, ZrBr4's, was off by -44%."], "members": [{"member": "Fe(C14H15)(C5Me5) in P-1, COD 2201336", "note": "Free Fe(C14H15)(C5Me5) has 1 mode under 15 cm⁻¹ in size. Unless it's only a group's turning, such a mode swings too far in the harmonic model, and each may overstate the pressure two to four times.", "rev-vdW-DF2": 453.0, "r²SCAN-D4": 396.0, "r²SCAN+rVV10": 470.0, "PBE0-D4": 379.0}, {"member": "Os(C14H15)(C5Me5) in P-1, hypothetical, packed as its analogue in COD 2201337", "note": "Free Os(C14H15)(C5Me5) has 1 mode under 15 cm⁻¹ in size. Unless it's only a group's turning, such a mode swings too far in the harmonic model, and each may overstate the pressure two to four times.", "rev-vdW-DF2": 452.0, "r²SCAN-D4": 398.0, "r²SCAN+rVV10": 468.0, "PBE0-D4": 385.0}], "agreement": {"margin": 5.0, "all methods": {"on_each_member's_sign": {"agree": 2, "disagree": 0}, "on_each_pair's_order": {"agree": 0, "disagree": 0, "too_close_to_tell": 1}}, "r²SCAN-D4 against rev-vdW-DF2": {"on_each_member's_sign": {"agree": 2, "disagree": 0}, "on_each_pair's_order": {"agree": 0, "disagree": 0, "too_close_to_tell": 1}, "mean_difference": -55.5, "mean_absolute_difference_as_percent_of_the_mean_size": 12.3, "mean_absolute_difference_in_changes_between_members_as_percent_of_their_mean_size": null}, "r²SCAN+rVV10 against rev-vdW-DF2": {"on_each_member's_sign": {"agree": 2, "disagree": 0}, "on_each_pair's_order": {"agree": 0, "disagree": 0, "too_close_to_tell": 1}, "mean_difference": 16.5, "mean_absolute_difference_as_percent_of_the_mean_size": 3.6, "mean_absolute_difference_in_changes_between_members_as_percent_of_their_mean_size": null}, "PBE0-D4 against rev-vdW-DF2": {"on_each_member's_sign": {"agree": 2, "disagree": 0}, "on_each_pair's_order": {"agree": 0, "disagree": 0, "too_close_to_tell": 1}, "mean_difference": -70.5, "mean_absolute_difference_as_percent_of_the_mean_size": 15.6, "mean_absolute_difference_in_changes_between_members_as_percent_of_their_mean_size": null}}}]}